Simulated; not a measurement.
{"material": "amorphous SiO₂/largely crystalline HfO₂ with an oxide layer of 50% Ra and 50% Th", "family": "dipole layers between amorphous silica and largely crystalline hafnia", "design": {"dopant": "Ra", "codopant": "Th", "share": 50}, "added_cations_1e14_per_cm2": {"Ra": 3.63, "Th": 3.63}, "method": "Learned potentials made this structure. NEP89 quenched the two films, and PET-MAD relaxed them, and then, with every mass set to 25 u, melted the middle of the stack at 5000 K, held it at 3200 K for 4.5 ps, cooled it to 1400 K in 9 ps and then to 100 K, and relaxed it. r²SCAN at 500 eV (PAW, Γ point, dipole correction) then relaxed it for up to 12 steps, towards 0.12 eV/Å. Atoms tagged 0 stayed where the potentials put them, and those tagged 2 moved as one body. The undoped stacks' and crystalline oxides' values were calculated beforehand in the DFT code, with the same PAW files. A threshold shift is the vacuum step of a blank, which is the same stack with a layer of HfO₂, less this stack's.", "check_against_measurements": "This method missed its check: for six elements, differences between mean shifts were 0.32 V off, where 0.25 was allowed and predicting no change gives 0.44. That supports a large change's direction, and not its size. The other quantities are unchecked. No measured shift was compared for Ra. No measured shift was compared for Th.", "limits": "There is no silicon channel, gate metal or fixed charge, and the layer was put at the interface by hand. The potentials have no explicit long-range electrostatics. PET-MAD's energies favour large dipoles more than r²SCAN's do, so it probably exaggerates differences between layers. The slab's free faces can set its gap. The melt's height is fixed by an assumed volume for each oxide, which the added thickness mostly repeats.", "note": "This is one small glass. Its step scatters from glass to glass by 0.6 to 1.2 V, depending on the layer, so only the mean of many is a prediction. A state's shares are as the DFT code divides it among the atoms, and another division would give other shares.", "zero_of_the_shifts": "The blank only adds HfO₂ to HfO₂, which should shift nothing, yet its vacuum step lies 0.26 ± 0.05 V from that of the stack with no layer, for an unknown cause. So the zero of these shifts is unsure by about that much, and those from the blank were mostly more negative than the measured ones.", "threshold_shift_of_all_cells_V": {"mean": -0.759, "standard_error": 0.076, "cells": 128, "mean_from_the_stack_with_no_layer": -0.494}, "r2SCAN": {"vacuum_step_hafnia_less_silica_eV": -0.182, "slab_gap_eV": 3.718, "highest_filled_state_shares": {"O": 0.88, "Si": 0.0, "Hf": 0.01, "Ra": 0.06, "Th": 0.05}, "lowest_empty_state_shares": {"O": 0.66, "Si": 0.16, "Hf": 0.01, "Ra": 0.02, "Th": 0.15}, "threshold_shift_V": -1.241, "largest_force_left_eV_per_angstrom": 0.083, "dopants": {"Ra": {"effective_coordination_number": 6.41, "oxygen_bond_angstrom": 2.831, "share_of_its_oxygens_on_Si": 0.33, "share_of_its_oxygens_on_Hf": 0.75}, "Th": {"effective_coordination_number": 4.11, "oxygen_bond_angstrom": 2.237, "share_of_its_oxygens_on_Si": 0.35, "share_of_its_oxygens_on_Hf": 0.41}}, "Si_O_Si_bridges": 41, "oxygens_on_one_Si": 14, "O_O_bonds": 0}, "structure_from_the_learned_potentials": {"cell_angstrom": [10.5, 10.5, 30.0], "elements": "O O Si O O O O O O Si Si O Si Si Si O O O Si O O O Si O O O Si Si O O Si O O O Si O Si O O Si O O O O O Si O Si O Si Si O O Si Si Si O O O O O Si O O O O Si Si O O O O Hf Hf O Hf O O Hf O Hf O O Hf Hf O Hf O Hf O O O O O O Hf O O O O O Hf O Hf O O Hf Hf O O Hf O O O O O O O O O Hf O O O O Hf O O Hf Hf Hf O O Hf O Hf Hf O O O O O Hf O O O Ra Ra Th Th O Ra O O O Ra O Th O Th O O O O", "tags": "10000100011111010100010000011110100100011101110110011100100100010010101011121212111122212122221111112211112121212221212212112212111122222222112211111111111111111111", "positions_angstrom": [[5.151, 4.384, 10.223], [2.27, 1.735, 8.443], [4.449, 5.534, 6.245], [8.019, 7.15, 5.252], [8.524, 3.012, 6.477], [6.296, 4.465, 12.543], [5.318, 6.712, 5.504], [0.569, 9.319, 8.692], [6.514, 10.289, 7.743], [3.08, 0.835, 9.577], [4.709, 2.166, 16.467], [7.719, 6.522, 11.733], [1.564, 2.846, 11.216], [3.18, 0.556, 14.878], [6.81, 8.898, 8.56], [9.844, 6.951, 13.491], [5.598, 1.404, 5.88], [8.335, 9.044, 9.218], [6.651, 0.181, 6.144], [6.735, 7.722, 7.45], [9.37, 0.597, 7.896], [3.875, 0.631, 13.424], [8.494, 4.187, 7.59], [1.124, 5.967, 8.368], [9.398, 8.479, 6.943], [2.342, 7.92, 7.221], [1.857, 1.486, 6.855], [9.641, 3.862, 10.206], [4.588, 0.66, 10.286], [4.369, 6.325, 11.965], [9.8, 5.494, 14.18], [7.057, 4.287, 8.29], [3.81, 8.81, 11.424], [2.818, 5.676, 6.151], [5.484, 4.293, 8.634], [2.104, 4.141, 10.302], [4.62, 2.615, 6.377], [8.17, 0.663, 5.708], [8.886, 5.684, 7.173], [3.122, 7.398, 11.852], [0.11, 3.327, 16.858], [7.222, 8.246, 14.414], [1.88, 10.378, 6.623], [2.31, 7.57, 13.22], [10.482, 2.644, 10.832], [1.37, 5.582, 9.939], [4.791, 5.529, 7.84], [4.868, 4.818, 11.773], [5.793, 8.708, 9.772], [1.972, 9.331, 7.856], [1.638, 6.504, 6.901], [8.186, 3.94, 10.903], [3.96, 3.786, 12.62], [7.785, 4.986, 12.09], [9.27, 1.555, 6.573], [6.573, 7.714, 5.83], [10.356, 5.307, 10.509], [0.367, 1.914, 6.296], [4.869, 4.063, 5.645], [6.203, 10.08, 11.958], [4.868, 2.918, 7.979], [9.285, 6.987, 6.291], [3.149, 9.836, 8.848], [9.914, 9.616, 13.722], [9.59, 3.572, 8.618], [6.321, 9.27, 5.358], [5.068, 9.665, 10.869], [9.541, 9.507, 8.199], [2.319, 1.448, 10.878], [3.066, 2.214, 6.058], [2.148, 6.798, 10.665], [0.346, 6.641, 5.9], [5.014, 4.565, 20.638], [8.424, 4.556, 20.457], [8.09, 3.384, 18.716], [3.18, 0.774, 23.21], [6.995, 8.713, 20.422], [8.43, 9.866, 22.732], [5.1, 9.716, 20.618], [6.679, 7.461, 24.745], [0.796, 5.123, 16.647], [1.85, 2.787, 19.744], [10.241, 5.955, 20.982], [6.564, 2.053, 19.363], [10.18, 6.022, 23.222], [3.176, 4.648, 24.695], [8.433, 3.357, 24.318], [4.7, 3.081, 15.079], [4.931, 8.609, 24.316], [3.175, 0.17, 20.954], [1.431, 7.138, 22.929], [4.929, 1.893, 22.925], [4.93, 7.14, 22.927], [3.178, 9.898, 24.678], [5.037, 0.333, 18.959], [8.437, 10.073, 20.633], [3.449, 2.437, 17.41], [6.804, 3.386, 20.866], [8.104, 0.711, 19.029], [1.645, 7.934, 19.813], [10.178, 7.46, 24.744], [3.18, 6.021, 23.222], [6.627, 0.66, 21.102], [1.293, 4.478, 20.59], [6.316, 7.584, 17.46], [0.555, 7.26, 17.031], [6.679, 6.024, 23.219], [2.721, 3.728, 14.344], [10.184, 2.208, 24.738], [4.666, 7.962, 19.877], [8.43, 8.612, 24.317], [6.1, 2.3, 17.273], [8.435, 4.616, 22.739], [1.434, 1.892, 22.92], [1.426, 9.864, 22.731], [5.381, 5.403, 18.848], [6.682, 9.904, 24.688], [10.229, 0.524, 21.077], [4.935, 9.865, 22.732], [10.185, 4.65, 24.696], [3.208, 1.506, 19.138], [3.18, 2.204, 24.745], [6.664, 5.883, 21.106], [9.628, 0.714, 16.728], [4.926, 4.614, 22.739], [4.929, 3.357, 24.32], [10.022, 3.391, 20.519], [6.68, 4.651, 24.69], [1.277, 9.743, 20.511], [6.53, 7.073, 19.331], [10.423, 7.068, 19.127], [3.156, 5.358, 21.001], [8.429, 7.141, 22.927], [10.182, 0.773, 23.212], [6.68, 2.21, 24.741], [1.43, 8.608, 24.316], [6.68, 0.775, 23.213], [3.182, 7.458, 24.748], [10.179, 9.902, 24.687], [8.431, 1.892, 22.925], [1.56, 0.26, 18.822], [1.073, 5.336, 18.71], [1.433, 3.356, 24.318], [1.43, 4.612, 22.737], [8.466, 6.196, 19.041], [2.254, 1.904, 15.027], [6.934, 4.921, 16.544], [3.433, 7.425, 17.764], [8.1, 8.546, 12.668], [0.796, 8.285, 14.72], [4.619, 2.741, 19.941], [7.228, 9.904, 16.517], [2.685, 5.004, 15.973], [1.531, 3.082, 12.786], [0.8, 4.895, 14.395], [9.942, 1.775, 14.417], [8.757, 4.552, 13.347], [5.646, 1.768, 12.921], [4.493, 0.61, 15.907], [10.142, 1.893, 18.48], [9.779, 8.891, 19.698], [2.32, 9.762, 15.264], [7.219, 1.384, 14.119], [9.37, 5.577, 15.736]]}, "structure_after_r2SCAN": {"cell_angstrom": [10.5, 10.5, 30.0], "elements": "O O Si O O O O O O Si Si O Si Si Si O O O Si O O O Si O O O Si Si O O Si O O O Si O Si O O Si O O O O O Si O Si O Si Si O O Si Si Si O O O O O Si O O O O Si Si O O O O Hf Hf O Hf O O Hf O Hf O O Hf Hf O Hf O Hf O O O O O O Hf O O O O O Hf O Hf O O Hf Hf O O Hf O O O O O O O O O Hf O O O O Hf O O Hf Hf Hf O O Hf O Hf Hf O O O O O Hf O O O Ra Ra Th Th O Ra O O O Ra O Th O Th O O O O", "tags": "10000100011111010100010000011110100100011101110110011100100100010010101011121212111122212122221111112211112121212221212212112212111122222222112211111111111111111111", "positions_angstrom": [[5.181, 4.397, 10.207], [2.27, 1.735, 8.443], [4.449, 5.534, 6.245], [8.019, 7.15, 5.252], [8.524, 3.012, 6.477], [6.348, 4.541, 12.526], [5.318, 6.712, 5.504], [0.569, 9.319, 8.692], [6.514, 10.289, 7.743], [3.093, 0.827, 9.574], [4.925, 2.219, 16.299], [7.775, 6.586, 11.647], [1.571, 2.829, 11.185], [3.346, 0.543, 14.764], [6.81, 8.898, 8.56], [9.968, 7.05, 13.422], [5.598, 1.404, 5.88], [8.335, 9.049, 9.208], [6.651, 0.181, 6.144], [6.735, 7.722, 7.45], [9.37, 0.597, 7.896], [3.918, 0.59, 13.251], [8.494, 4.187, 7.59], [1.124, 5.967, 8.368], [9.398, 8.479, 6.943], [2.342, 7.92, 7.221], [1.857, 1.486, 6.855], [9.656, 3.864, 10.208], [4.608, 0.661, 10.239], [4.401, 6.342, 11.937], [9.936, 5.583, 14.084], [7.057, 4.287, 8.29], [3.81, 8.816, 11.382], [2.818, 5.676, 6.151], [5.484, 4.293, 8.634], [2.114, 4.112, 10.246], [4.62, 2.615, 6.377], [8.17, 0.663, 5.708], [8.886, 5.684, 7.173], [3.142, 7.404, 11.85], [0.319, 3.332, 16.686], [7.381, 8.276, 14.361], [1.88, 10.378, 6.623], [2.352, 7.588, 13.214], [10.483, 2.626, 10.81], [1.398, 5.569, 9.941], [4.791, 5.529, 7.84], [4.916, 4.839, 11.761], [5.763, 8.703, 9.73], [1.972, 9.331, 7.856], [1.638, 6.504, 6.901], [8.196, 3.978, 10.878], [4.0, 3.781, 12.534], [7.831, 5.064, 12.053], [9.27, 1.555, 6.573], [6.573, 7.714, 5.83], [10.387, 5.298, 10.505], [0.367, 1.914, 6.296], [4.869, 4.063, 5.645], [6.248, 10.072, 11.891], [4.868, 2.918, 7.979], [9.285, 6.987, 6.291], [3.149, 9.836, 8.848], [10.021, 9.715, 13.627], [9.59, 3.572, 8.618], [6.321, 9.27, 5.358], [5.074, 9.671, 10.856], [9.541, 9.507, 8.199], [2.301, 1.413, 10.85], [3.066, 2.214, 6.058], [2.173, 6.789, 10.654], [0.346, 6.641, 5.9], [5.232, 4.626, 20.479], [8.648, 4.618, 20.274], [8.325, 3.444, 18.554], [3.411, 0.831, 23.051], [7.23, 8.793, 20.255], [8.661, 9.922, 22.572], [5.336, 9.787, 20.454], [6.91, 7.517, 24.585], [0.925, 5.153, 16.527], [2.096, 2.868, 19.569], [10.47, 6.021, 20.834], [6.798, 2.131, 19.185], [10.411, 6.078, 23.062], [3.407, 4.704, 24.536], [8.664, 3.414, 24.158], [4.864, 3.152, 14.93], [5.162, 8.665, 24.156], [3.411, 0.241, 20.808], [1.662, 7.194, 22.77], [5.16, 1.949, 22.765], [5.161, 7.196, 22.767], [3.409, 9.954, 24.519], [5.286, 0.415, 18.802], [8.659, 10.146, 20.48], [3.66, 2.405, 17.246], [7.031, 3.452, 20.702], [8.335, 0.777, 18.87], [1.87, 7.983, 19.665], [10.409, 7.516, 24.585], [3.411, 6.077, 23.062], [6.863, 0.742, 20.95], [1.518, 4.533, 20.43], [6.507, 7.651, 17.326], [0.72, 7.326, 16.916], [6.91, 6.081, 23.059], [2.812, 3.725, 14.267], [10.415, 2.264, 24.578], [4.888, 8.052, 19.729], [8.661, 8.668, 24.157], [6.318, 2.384, 17.085], [8.666, 4.673, 22.579], [1.665, 1.948, 22.76], [1.656, 9.92, 22.572], [5.565, 5.477, 18.705], [6.913, 9.96, 24.528], [10.456, 0.595, 20.919], [5.166, 9.921, 22.573], [10.416, 4.706, 24.536], [3.445, 1.555, 19.014], [3.411, 2.261, 24.585], [6.882, 5.943, 20.951], [9.944, 0.619, 16.629], [5.157, 4.67, 22.579], [5.16, 3.413, 24.16], [10.254, 3.466, 20.372], [6.912, 4.707, 24.53], [1.5, 9.784, 20.359], [6.724, 7.157, 19.181], [10.635, 7.141, 18.997], [3.38, 5.415, 20.865], [8.66, 7.197, 22.768], [10.413, 0.829, 23.052], [6.911, 2.267, 24.581], [1.661, 8.664, 24.156], [6.911, 0.831, 23.053], [3.414, 7.514, 24.588], [10.41, 9.958, 24.527], [8.662, 1.948, 22.765], [1.792, 0.321, 18.7], [1.267, 5.391, 18.558], [1.664, 3.413, 24.158], [1.661, 4.669, 22.577], [8.677, 6.276, 18.891], [2.418, 1.88, 14.931], [7.083, 5.081, 16.418], [3.636, 7.336, 17.61], [8.228, 8.634, 12.631], [0.86, 8.44, 14.734], [4.853, 2.819, 19.751], [7.378, 10.022, 16.419], [2.806, 5.016, 15.85], [1.572, 3.072, 12.74], [0.918, 4.941, 14.256], [10.06, 1.891, 14.368], [8.829, 4.66, 13.294], [5.746, 1.733, 12.947], [4.776, 0.696, 15.636], [10.377, 1.887, 18.318], [10.025, 8.957, 19.597], [2.582, 9.73, 15.256], [7.42, 1.298, 13.967], [9.528, 5.646, 15.646]]}, "run_times": ["melt and quench of 2 cells with the learned potential PET-MAD, 64 runs (164 atoms): 2,146 to 8,077 s each on 4 vCPUs (AMD EPYC, Intel Xeon).", "r²SCAN relaxation, 128 runs (164 atoms): 296 to 2,464 s each on 16 vCPUs (AMD EPYC, Intel Xeon).", "HSE06 single point, 4 runs (164 atoms): 992 to 1,272 s each on 16 vCPUs (Intel Xeon)."]}